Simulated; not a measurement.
{"formula": "Cu2B2SeS3", "space_group": "C2", "property": "phonon spectrum", "method": {"name": "harmonic phonons by finite displacements in r²SCAN", "program": "The DFT code for the forces and phonopy 4.13 for the interpolation, with our own scripts for the force constants and sums", "known_error": "In our tests of r²SCAN on insulators without moments, the highest optical frequency at Γ, without any longitudinal shift, was typically 1.3% from the measured one (91 crystals) and the entropy at 298 K 1.2% (62), with nine in ten within about 6 and 4%, but one soft polar mode was 30% too low."}, "notes": ["The force constants are from frozen waves at 14 distinct wavevectors, on a superlattice that is at least 14 Å across.", "The LO–TO splitting is from Born charges and ε∞ found by perturbation theory with r²SCAN.", "The optical frequencies at Γ are without the shift of the longitudinal modes.", "The sums over the modes are given whether or not the crystal survives to each temperature, and leave out anharmonicity and thermal expansion.", "An instability between the calculated wavevectors could be missed, as could a weak one to a uniform strain.", "The Debye temperature is that of a Debye spectrum with the same mean frequency, and can lie far from the usual one, which rests on the sound waves.", "The dispersion's lines are in the reciprocal axes of the conventional cell, and run from Γ up to the wave that doubles the primitive cell. A point with * is interpolated, which is least sure for the lowest branches, and can make a real mode imaginary. At ζ = 0 the longitudinal modes have their shift for that direction.", "Wavevectors q are in the reciprocal axes of the conventional cell.", "The remaining notes are on the crystal's structure and ground state.", "r²SCAN puts Cu's and Ag's filled d levels too high, so such a compound's gap is typically 0.6 to 1.1 eV too narrow, and can close."], "values": {"has_imaginary_modes": false, "highest_frequency_cm-1": 692, "optical_frequencies_at_gamma_cm-1": [90, 102, 124, 154, 187, 189, 238, 265, 294, 309, 335, 350, 352, 381, 399, 533, 559, 564, 608, 636, 643], "highest_longitudinal_frequency_at_gamma_cm-1": 669, "frequencies_at_zone_boundary_cm-1": {"q = (1, 0, 1/2)": [77, 98, 113, 114, 128, 132, 156, 188, 206, 255, 271, 280, 296, 296, 330, 349, 381, 384, 545, 548, 594, 607, 632, 680], "q = (1/2, 1/2, 0)": [83, 94, 110, 113, 126, 136, 172, 189, 203, 244, 259, 262, 292, 320, 334, 349, 372, 405, 535, 561, 591, 617, 628, 669], "q = (1/2, 1/2, 1/2)": [86, 94, 99, 105, 108, 111, 168, 207, 212, 224, 254, 281, 296, 306, 327, 356, 377, 413, 559, 575, 611, 624, 634, 639], "q = (0, 0, 1/2)": [88, 89, 110, 114, 127, 132, 186, 191, 203, 214, 227, 271, 287, 327, 355, 358, 379, 400, 553, 556, 575, 613, 618, 679], "q = (1, 0, 0)": [88, 99, 101, 107, 116, 121, 176, 215, 215, 238, 275, 280, 281, 295, 313, 321, 387, 394, 533, 554, 600, 604, 679, 692]}, "dispersion_cm-1": {"(ζ, 0, 0)": {"ζ = 0": [0, 0, 0, 90, 102, 124, 155, 187, 189, 238, 265, 294, 309, 335, 351, 352, 381, 400, 551, 559, 589, 608, 636, 643], "ζ = 1/4*": [37, 38, 53, 92, 103, 124, 156, 187, 192, 238, 263, 291, 307, 333, 341, 357, 379, 398, 546, 559, 590, 608, 642, 651], "ζ = 1/2": [67, 68, 90, 100, 104, 123, 162, 193, 200, 239, 257, 284, 302, 326, 327, 349, 379, 396, 539, 556, 593, 608, 658, 669], "ζ = 3/4*": [84, 88, 103, 105, 113, 122, 172, 206, 210, 245, 251, 278, 296, 312, 318, 328, 384, 395, 534, 554, 597, 606, 673, 685], "ζ = 1": [88, 99, 101, 107, 116, 121, 176, 215, 215, 238, 275, 280, 281, 295, 313, 321, 387, 394, 533, 554, 600, 604, 679, 692]}, "(0, ζ, 0)": {"ζ = 0": [0, 0, 0, 90, 102, 124, 154, 187, 191, 238, 266, 294, 309, 335, 350, 352, 381, 399, 533, 562, 564, 611, 643, 660], "ζ = 1/4*": [59, 69, 91, 100, 102, 131, 161, 185, 192, 235, 265, 275, 301, 335, 346, 351, 382, 400, 531, 565, 577, 603, 638, 662], "ζ = 1/2": [89, 99, 102, 114, 125, 137, 173, 190, 194, 240, 255, 268, 290, 325, 336, 347, 376, 399, 535, 563, 588, 621, 626, 672], "ζ = 3/4*": [92, 102, 102, 117, 119, 124, 175, 202, 207, 242, 270, 272, 285, 305, 327, 331, 378, 395, 536, 562, 597, 598, 670, 679], "ζ = 1": [88, 99, 101, 107, 116, 121, 176, 215, 215, 238, 275, 280, 281, 295, 313, 321, 387, 394, 533, 554, 600, 604, 679, 692]}, "(0, 0, ζ)": {"ζ = 0": [0, 0, 0, 90, 102, 124, 155, 189, 189, 238, 265, 294, 309, 336, 350, 352, 381, 399, 546, 559, 564, 608, 636, 662], "ζ = 1/8*": [30, 38, 59, 91, 104, 124, 156, 187, 190, 235, 260, 292, 305, 333, 350, 355, 381, 399, 547, 557, 567, 605, 636, 665], "ζ = 1/4*": [57, 71, 94, 106, 112, 125, 161, 185, 193, 228, 248, 287, 296, 330, 351, 358, 381, 398, 551, 555, 574, 599, 636, 671], "ζ = 3/8*": [76, 91, 98, 118, 124, 129, 176, 190, 197, 219, 234, 278, 289, 327, 353, 359, 380, 399, 554, 554, 578, 600, 630, 677], "ζ = 1/2": [88, 89, 110, 114, 127, 132, 186, 191, 203, 214, 227, 271, 287, 327, 355, 358, 379, 400, 553, 556, 575, 613, 618, 679]}}, "density_of_states": {"bin_width_cm-1": 40, "percent_of_modes": [0, 2, 17, 6, 8, 7, 8, 8, 10, 6, 2, 0, 0, 5, 7, 6, 6, 0]}, "mean_frequency_cm-1": 318, "mean_frequency_by_element_cm-1": {"Cu": 137, "B": 551, "Se": 196, "S": 325}, "debye_temperature_of_the_mean_frequency_K": 611, "widest_gap_cm-1": 118, "branch_groups": [{"branches": 6, "range_cm-1": [0, 138], "kinetic_energy_percent": {"Cu": 75, "Se": 12, "S": 12}}, {"branches": 10, "range_cm-1": [154, 360], "kinetic_energy_percent": {"S": 57, "Se": 22, "Cu": 15}}, {"branches": 2, "range_cm-1": [372, 413], "kinetic_energy_percent": {"S": 91}}, {"branches": 6, "range_cm-1": [531, 692], "kinetic_energy_percent": {"B": 85, "S": 14}}], "zero_point_energy_meV_per_atom": 59.2, "vibrational_free_energy_meV_per_atom": {"50 K": 59, "100 K": 57, "200 K": 46, "298 K": 27, "600 K": -68, "1000 K": -251}, "vibrational_entropy_J_per_K_mol_atoms": {"50 K": 1.6, "100 K": 6.0, "200 K": 14.9, "298 K": 22.1, "600 K": 37.5, "1000 K": 49.8}, "isochoric_heat_capacity_J_per_K_mol_atoms": {"50 K": 3.7, "100 K": 9.3, "200 K": 16.4, "298 K": 20.0, "600 K": 23.4, "1000 K": 24.4}, "isochoric_specific_heat_at_298_K_J_per_g_K": 0.493, "mean_on_site_force_constant_N_per_m": {"Cu": 85, "B": 205, "Se": 217, "S": 226}, "rms_displacement_along_one_axis_at_298_K_Å": {"Cu": 0.097, "B": 0.077, "Se": 0.07, "S": 0.071}, "rms_displacement_along_one_axis_at_0_K_Å": {"Cu": 0.048, "B": 0.058, "Se": 0.037, "S": 0.044}, "rms_displacement_by_axis_at_298_K_Å": {"Cu": {"a": 0.097, "b": 0.099, "c": 0.093}, "B": {"a": 0.076, "b": 0.077, "c": 0.077}, "Se": {"a": 0.076, "b": 0.068, "c": 0.068}, "S": {"a": 0.07, "b": 0.069, "c": 0.07}}}, "structure": {"cell": {"a": 10.436, "b": 5.014, "c": 5.116, "beta": 118.37}, "sites": [["Cu", "4c", 0.1335, 0, 0.8728], ["B", "4c", 0.1283, 0.5226, 0.3879], ["Se", "2a", 0, 0.3104, 0], ["S", "2b", 0, 0.7168, 0.5], ["S", "4c", 0.2499, 0.7674, 0.3059]], "relaxed_in": "r²SCAN", "starting_structure": "a calculated one from the Open Quantum Materials Database"}, "ground_state": {"method": "r²SCAN", "program": "dft", "energy_above_hull_meV_per_atom": 21, "magnetic_order": "none"}, "notes_on_the_results": {"notes": ["The zone's boundary is listed only where a wave doubles the cell. The softest mode there has 54% of its kinetic energy on Cu, 29% on Se and 14% on S."]}, "run_times": {"this_property": ["r²SCAN single point, 27 runs (8 atoms, 256 k-points): 18 to 36 s each on 4 vCPUs (AMD EPYC), summing to 12 min.", "r²SCAN single point, 233 runs: from 9 s (16 atoms, 128 k-points) to 61 s (32 atoms, 64 k-points) on 16 vCPUs, summing to 97 min.", "r²SCAN DFPT permittivity and Born charges with their ground state (8 atoms, 128 k-points, further k-points of its own for the field's response): 28 s on 4 vCPUs (AMD EPYC 9R45).", "phonopy, phonon spectrum and thermal properties from given force constants (8 atoms): 4 s on 4 vCPUs (AMD EPYC).", "phonopy, phonon density of states from given force constants (8 atoms): 3 s on 4 vCPUs (AMD EPYC).", "phonopy, phonon dispersion from given force constants (8 atoms): 2 s on 4 vCPUs (AMD EPYC).", "Together these used 27 vCPU-hours."]}}